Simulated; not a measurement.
{"formula": "CuInTi4Se8", "space_group": "R3m", "property": "Bader charges", "method": {"name": "r²SCAN, with Bader's analysis of the density", "program": "our DFT code", "known_error": "In our tests on over 100 crystals, our DFT code's and VASP's mean charges of an element differed by 0.01 e in the median, and by about 0.3 e at most, in perchlorates, where our DFT code's match a calculation with all the electrons."}, "notes": ["Sites are numbered by element in the order of the structure's list, and are given only where an element's atoms differ by 0.05 e or more.", "A Bader charge is not an oxidation state: in a salt it's usually smaller, and in an alloy it also counts how the atoms share the space.", "Our own script averages the atoms' charges, and gives any maximum of the density on a bond between two like atoms of a non-metal or metalloid to those atoms.", "The remaining notes are on the crystal's structure and ground state.", "r²SCAN can choose the wrong magnetic order, or give one to a crystal that really has none."], "caution": "The crystal's structure or ground state is in some doubt; see the notes after the results.", "structure": {"cell": {"a": 7.582, "c": 18.771}, "sites": [["Cu", "3a", 0, 0, 0], ["In", "3a", 0, 0, 0.2538], ["Ti", "3a", 0, 0, 0.6247], ["Ti", "9b", 0.1881, 0.8119, 0.4528], ["Se", "3a", 0, 0, 0.3904], ["Se", "3a", 0, 0, 0.8734], ["Se", "9b", 0.1613, 0.8387, 0.7044], ["Se", "9b", 0.1811, 0.8189, 0.1988]], "relaxed_in": "r²SCAN", "starting_structure": "a calculated one from the Open Quantum Materials Database"}, "values": {"mean_charges_e": {"Cu": 0.48, "In": 1.14, "Ti": 1.6, "Se": -1.0}, "charges_of_unlike_sites_e": {"Se1": -0.94, "Se2": -1.05, "Se3": -1.03, "Se4": -0.98}, "mean_basin_volumes_Å3": {"Cu": 15.1, "In": 20.8, "Ti": 10.7, "Se": 29.1}}, "ground_state": {"method": "r²SCAN", "program": "our DFT code", "energy_above_hull_meV_per_atom": 12, "magnetic_order": "antiferromagnetic"}, "notes_on_the_results": {"notes": ["The remaining notes are on the crystal's structure and ground state.", "The crystal's relaxation began in space group F-43m with 14 atoms in the primitive cell, and didn't keep that symmetry.", "Without a U, the gap in r²SCAN of a compound with moments on an open d shell can be several times too narrow."]}, "run_times": {"this_property": ["Our DFT code, r²SCAN single point with Bader charges (28 atoms, 64 k-points, spin-polarised): 47 s on 16 vCPUs (AMD EPYC)."]}}